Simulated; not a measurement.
{"formula": "Fe2AlB2", "space_group": "P4/mbm", "property": "magnetocrystalline anisotropy and orbital moments", "method": {"name": "r²SCAN with spin–orbit coupling, in the projected form, by second variation, summed by tetrahedra, without the spins' canting", "program": "dft", "known_error": "On 20 ferromagnetic metals in our tests, given their measured structures and orders, it had the measured easy direction for 16 and the anisotropy constant within a factor of two for 10, but another order can reverse its sign. r²SCAN has no unique form for spins that can tilt. On 60 random magnets with small cells, in the DFT code but with smearing, older PAW data and coarser k-meshes, the spin–orbit part in its multicollinear form, which we trust less, differed from the projected form's by a median of 21%, and had the other sign for 6."}, "notes": ["The anisotropy is for 0 K, and includes the dipolar energy. We haven't tested the orbital moments against measurements.", "The remaining notes are on the crystal's structure and ground state.", "r²SCAN puts the magnetic metals Cr, Fe and Co too low in energy beside many of their compounds, so one that has been made can seem unstable, most of all where that element is among its competing phases.", "r²SCAN can give a metal moments that are too large, or that the real one lacks, and can choose the wrong order."], "caution": "The crystal's structure or ground state is in some doubt; see the notes after the results.", "structure": {"cell": {"a": 5.546, "c": 2.861}, "sites": [["Fe", "4g", 0.1736, 0.6736, 0], ["Al", "2b", 0, 0, 0.5], ["B", "4h", 0.3875, 0.8875, 0.5]], "relaxed_in": "r²SCAN", "starting_structure": "a calculated one from the Alexandria database"}, "values": {"anisotropy_constant_MJ_per_m3": -2.18, "anisotropy_energy_meV_per_magnetic_atom": -0.3, "easy_plane_at_right_angles_to": "c", "direction_is_clear_of_the_k_point_error": true, "field_that_turns_it_out_of_the_plane_T": 6.9, "spin_magnetisation_T": 0.79, "orbital_moments_μB": {"spins along c": {"Fe": 0.012, "B": -0.001}, "spins along a": {"Fe": 0.013, "B": -0.003}}}, "measured": ["Measured on AlFe2B2 (orthorhombic AlFe2B2 type, Cmmm): saturation moment per atom 0.5 μB (powder, SQUID magnetometry).", "Measured on FeAl0.5B (alloy, Cmmm): saturation moment per atom 0.476 μB (2 K, SQUID saturation magnetization)."], "ground_state": {"method": "r²SCAN", "program": "dft", "energy_above_hull_meV_per_atom": 23, "magnetic_order": "ferromagnetic"}, "notes_on_the_results": {"notes": ["Spin–orbit coupling is added to the collinear state by second variation. In r²SCAN the spin moments within atomic spheres are Fe 1.56 μB.", "The spins lie in the plane at right angles to c. Along c they cost 0.300 meV per magnetic atom more, so K = −2.18 MJ/m³, to within about 0.01 from the k-points and how they are summed.", "In meV per magnetic atom, the energy along a less that along c is made of −0.298 from spin–orbit coupling in second variation with smearing, +0.000 from removing the smearing and −0.001 from the dipolar fields between the atoms (without a sample's shape). Half the change in each element's spin–orbit energy is Fe −0.296, Al −0.002, B +0.000. That splits what two elements cause together equally between them, and would add up to the first part if second order were exact.", "Orbital moments are means over a site's atoms, projected on orthogonalised (Löwdin) atomic orbitals, in second variation, and positive where parallel to the atom's spin.", "As a magnet it has no easy axis, and so no magnetic hardness.", "The dipolar part is summed over the spin density of the run without spin–orbit coupling. It leaves out each atom's field on itself, taking an atom to be all the points that lie nearest to it.", "In its projected form, r²SCAN sees the spin density only along the direction that is being tested, so a tilt of the spins away from that direction has no exchange field. Symmetry lets the spins cant when they lie along some of these directions. The projected form leaves out the energy of that canting, which can exceed the whole anisotropy, and reverse its sign.", "The finest k-mesh has 4,000 points. The directions' energies are summed on it by tetrahedra, which have no smearing but converge more slowly with the k-mesh. The density, the spin and orbital moments and the elements' shares have a Gaussian smearing of 0.1 eV. The PAW data and the cutoff, of 561 eV, are the defaults of the DFT code.", "The remaining notes are on the crystal's structure and ground state.", "The crystal lies 23 meV per atom above another structure of this formula, one from our own calculations in space group Pbam.", "Another structure of this formula, a measured one (COD 1530233) in space group Cmmm, lies 18 meV per atom below the crystal."]}, "run_times": {"this_property": ["r²SCAN single point (10 atoms, 500 k-points, spin-polarised): 16 s on 4 vCPUs (Intel Xeon).", "NumPy and SciPy, dipolar sum over the spin density: 5 s on 4 vCPUs (Intel Xeon).", "r²SCAN single point with force-theorem magnetic anisotropy, continued from the converged state (10 atoms, 500 k-points, 4,000-point k-mesh for the non-self-consistent bands, spin-polarised): 2.3 min on 4 vCPUs (Intel Xeon).", "Together these used 11 vCPU-minutes."]}}